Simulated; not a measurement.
{"formula": "La4Ru2Cu", "space_group": "Cm", "property": "orbital make-up of the electronic states", "method": {"name": "r²SCAN, with Löwdin's projections of the states", "program": "our DFT code", "known_error": "In our tests on 61 crystals, our DFT code and VASP agreed within 0.05 eV on a centre and 1 point on a share nine times in ten, but another choice of orbitals often changes a share by 10 to 60% of itself, and typically moves a centre by 0.1 eV, or by 0.3 for an early metal's d and 0.7 for a metal's p."}, "notes": ["Our DFT code projects the states on free atoms' orbitals, made orthogonal by Löwdin's method, and our own script averages over energy, so counts and shares are approximate.", "A shell's centre is the mean energy of the middle 80% of its filled states, over all its element's atoms, and its marks are the means around their 10% and 90% points. Its count includes its share of the bonds, so a formally empty shell has one too.", "Energies are from the Fermi level, and states are counted down to −12 eV, or −17 for La 5d. A shell may have gaps between its marks, so its centre is a mean and needn't be a level. Weight in a distant band can pull a mark far out, and the centre too.", "Densities of states are of both spins, and are converged to about 5%, except beside narrow peaks and in dips. Those at the Fermi level are averaged over about 0.1 eV, so beside a steep edge they take in its tail.", "The rest of the states lies in shells that aren't named, such as most elements' outer s, or in no orbital, as between the atoms. Most metals' empty p shells aren't projected on, so their neighbours' counts and shares take in part of that weight.", "The d shell of La is wide enough to take in part of the neighbours' states, so its weight in the filled states and at the Fermi level can be too high.", "The f shell of La is empty in the free atom, so its count is mixed in from other states, and its weight in the filled states and at the Fermi level depends much on the projection."], "values": {"filled_shells": {"La 5d": {"electrons_per_atom": 2.2, "centre_eV": -1.79, "lower_mark_eV": -3.4, "upper_mark_eV": -0.4}, "La 4f": {"electrons_per_atom": 0.2, "centre_eV": -1.56, "lower_mark_eV": -2.9, "upper_mark_eV": -0.4}, "Ru 4d": {"electrons_per_atom": 7.4, "centre_eV": -1.81, "lower_mark_eV": -2.9, "upper_mark_eV": -1.0}, "Cu 3d": {"electrons_per_atom": 9.7, "centre_eV": -3.18, "lower_mark_eV": -3.4, "upper_mark_eV": -2.6}}, "states_at_the_fermi_level_per_eV_per_atom": 0.66, "mean_states_per_eV_per_atom_in_ranges_from_the_fermi_level": {"−1.5 to 0 eV": 1.03, "−0.3 to 0 eV": 0.64, "0 to 0.3 eV": 0.75, "0 to 1.5 eV": 0.98}, "shares_at_the_fermi_level_percent": {"La 5d": 60, "Ru 4d": 13, "La 4f": 5, "Cu 3d": 1, "the rest": 21}, "states_at_the_fermi_level_per_eV_per_atom_of_its_element": {"La 5d": 0.69, "La 4f": 0.058, "Ru 4d": 0.3, "Cu 3d": 0.048}}, "structure": {"cell": {"a": 12.345, "b": 8.504, "c": 7.814, "beta": 111.25}, "sites": [["La", "2a", 0, 0, 0], ["La", "2a", 0.0026, 0, 0.4771], ["La", "2a", 0.4885, 0, 0.4655], ["La", "2a", 0.504, 0, 0.0058], ["La", "4b", 0.2273, 0.2355, 0.3637], ["La", "4b", 0.242, 0.2257, 0.8656], ["Ru", "2a", 0.2589, 0, 0.121], ["Ru", "2a", 0.286, 0, 0.6414], ["Ru", "4b", 0.4524, 0.2488, 0.2193], ["Cu", "2a", 0.7842, 0, 0.6415], ["Cu", "2a", 0.7917, 0, 0.1344]], "relaxed_in": "r²SCAN", "starting_structure": "a calculated one from the Alexandria database"}, "ground_state": {"method": "r²SCAN", "program": "our DFT code", "energy_above_hull_meV_per_atom": 75, "magnetic_order": "none"}, "notes_on_the_results": {"notes": ["Within 1.5 eV of the Fermi level the density of states, per eV and atom and averaged over about 0.1 eV, is highest (1.89) at the lower end of that range. Within 1.5 eV of the Fermi level it is lowest (0.47) at −0.50 eV."]}, "run_times": {"this_property": ["Our DFT code, r²SCAN single point with density of states (14 atoms, 5×5×5 k-mesh, 900-point k-mesh for the density of states): 7.3 min on 16 vCPUs (Intel Xeon)."]}}